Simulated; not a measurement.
{"formula": "CaLaAl", "space_group": "R-3m", "property": "plasma frequency and Fermi velocity", "method": {"name": "r²SCAN", "program": "The DFT code and BoltzTraP2 26.3.1", "known_error": "In our tests on 28 metals, its plasma frequencies missed the measured ones by 13% in the median and were mostly too high, most of all in the magnets Fe and FeSn, at 1.7 and 2.6 times the measured."}, "notes": ["BoltzTraP2 interpolated the bands from 14333 irreducible k-points. The sums over the Fermi surface are at 300 K, without spin–orbit coupling. The plasma frequency is Drude's, unscreened. All electrons are taken to have one mean free path λ, which isn't calculated. Correlations that make electrons heavier are left out."], "caution": "Some of these results are doubtful; see the notes after them.", "values": {"plasma_frequency_eV": 0.76, "rms_fermi_velocity_1e5_m_per_s": 2.55, "resistivity_times_mean_free_path_1e-16_ohm_m2": 243, "lowest_plasma_frequency_eV": 0.53, "highest_plasma_frequency_eV": 1.08, "resistivity_times_mean_free_path_along_best_axis_1e-16_ohm_m2": 124, "resistivity_times_mean_free_path_along_worst_axis_1e-16_ohm_m2": 470}, "structure": {"cell": {"a": 5.385, "c": 22.335}, "sites": [["Ca", "6c", 0, 0, 0.2036], ["La", "6c", 0, 0, 0.3735], ["Al", "6c", 0, 0, 0.0599]], "relaxed_in": "r²SCAN", "starting_structure": "a calculated one from the Alexandria database"}, "ground_state": {"method": "r²SCAN", "program": "dft", "energy_above_hull_meV_per_atom": 56, "magnetic_order": "none"}, "notes_on_the_results": {"notes": ["The plasma frequency is 0.53 eV in the ab plane and 1.08 along c, with a root mean square of 0.76. On their own k-mesh, these sums have 0.11 states per eV and atom at the Fermi level.", "The resistivity times λ is 470 × 10⁻¹⁶ Ω m² in the ab plane and 124 along c, with a harmonic mean of 243.", "In this method it has few carriers, whose number rests on a slight overlap of the bands, so these figures are only rough.", "The remaining notes are on the crystal's structure and ground state.", "The crystal lies 56 meV per atom above another structure of this formula, one from OQMD in space group P6_3/mmc.", "The ground state's bands, in r²SCAN, touch or overlap only slightly, and that functional can close a real gap."]}, "run_times": {"this_property": ["r²SCAN single point with band energies, 2 runs (6 atoms, 196 k-points): 18 s (bands at 58 k-points) and 20 s (bands at 132 k-points) on 4 vCPUs (Intel Xeon).", "r²SCAN single point with band energies, 17 runs (6 atoms, 196 k-points): from 5 s (bands at 320 k-points) to 56 s (bands at 2,238 k-points) on 16 vCPUs, summing to 6.7 min.", "BoltzTraP2, band interpolation and Boltzmann transport, 5 runs (6 atoms, 4 bands): from 4 s (58 irreducible k-points) to 50 s (2,238 irreducible k-points) on 4 vCPUs (AMD EPYC), summing to 70 s.", "BoltzTraP2, band interpolation and Boltzmann transport, 2 runs (6 atoms, 4 bands): 3.0 min (6,944 irreducible k-points) and 17 min (14,333 irreducible k-points) on 32 vCPUs.", "Together these used 12 vCPU-hours."]}}